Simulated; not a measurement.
{"formula": "CsSnS3", "space_group": "P-1", "property": "vacancy", "of": {"defect": "Sn vacancy", "charge": 0}, "method": {"name": "r²SCAN+rVV10 supercell, relaxed in a fixed cell", "program": "dft", "known_error": "In 25 pure metals the vacancy's energy was 0.3 eV from the measured one on average and up to 1.1 eV off, and five vacancies other than O's in compounds with a gap were 0.2 to 1.1 eV too low; no alloy or metallic compound was checked, and of magnetic compounds only two oxides, whose O vacancies were 0.3 and 0.9 eV too high."}, "notes": ["Only the neutral defect was calculated, though in a crystal with a gap a charged one may cost less.", "The values leave out spin–orbit coupling.", "The remaining notes are on the crystal's structure and ground state.", "The gap in r²SCAN+rVV10 is typically 20 to 30% too narrow, by our tests."], "values": {"formation_energy_with_its_atom_put_in_its_element_eV": null, "element_as": null, "change_of_net_moment_muB": null}, "structure": {"cell": {"a": 6.794, "b": 7.002, "c": 7.706, "alpha": 94.4, "beta": 115.46, "gamma": 109.41}, "sites": [["Cs", "2i", 0.2342, 0.1845, 0.3703], ["Sn", "2i", 0.2242, 0.5166, 0.9259], ["S", "2i", 0.1695, 0.6109, 0.6066], ["S", "2i", 0.2217, 0.6971, 0.2066], ["S", "2i", 0.3386, 0.2235, 0.9463]], "relaxed_in": "r²SCAN+rVV10", "starting_structure": "a calculated one from the Materials Project"}, "ground_state": {"method": "r²SCAN+rVV10", "program": "dft", "energy_above_hull_meV_per_atom": 0, "magnetic_order": "none"}, "notes_on_the_results": {"notes": ["Its energy isn't settled. Of the 43 atoms over 5.1 Å away, it moves 1 by more than the 0.5 Å that is allowed. The largest such move is S's 0.56 Å, so the supercell may be too small for it, or the crystal unstable. In a supercell of 60 atoms that repeats every 12.4 Å, the calculation gave 3.33 eV for the vacancy, against grey Sn (space group Fd-3m). A lone vacancy's energy in this crystal may be very different, so nothing here counts as a value. A learned potential (PET-OMat) gave DFT its first guess. Ten further starting structures for DFT had a new bond or two between the vacancy's anions, or one anion moved into the empty site. One of the second kind gave the lowest form."]}, "run_times": {"this_property": ["The learned potential PET-OMat, relaxations of a supercell with a vacancy (59 atoms, 1 defect position): 88 s on 16 vCPUs (AMD EPYC).", "r²SCAN+rVV10 relaxation in a fixed cell, 14 runs (8 k-points): from 47 s (59 atoms, 7 steps) to 2.8 min (59 atoms, 24 steps) on 16 vCPUs (AMD EPYC), summing to 21 min.", "r²SCAN+rVV10 single point, 30 runs (59 atoms): from 31 s (8 k-points) to 58 s (8 k-points, spin-polarised) on 16 vCPUs (AMD EPYC), summing to 24 min.", "r²SCAN+rVV10 single point, 2 runs (10 atoms): 13 s (48 k-points) and 22 s (72 k-points) on 4 vCPUs (AMD EPYC).", "Together these used 12 vCPU-hours.", "Its runs, timed or not, include those on the perfect crystal, but not any shared ones behind its element's energy."]}}